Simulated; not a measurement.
{"formula": "SrAg2", "space_group": "P6/mmm", "property": "orbital make-up of the electronic states", "method": {"name": "r²SCAN, with Löwdin's projections of the states", "program": "our DFT code", "known_error": "In our tests on 61 crystals, our DFT code and VASP agreed within 0.05 eV on a centre and 1 point on a share nine times in ten, but another choice of orbitals often changes a share by 10 to 60% of itself, and typically moves a centre by 0.1 eV, or by 0.3 for an early metal's d and 0.7 for a metal's p."}, "notes": ["Our DFT code projects the states on free atoms' orbitals, made orthogonal by Löwdin's method, and our own script averages over energy, so counts and shares are approximate.", "A shell's centre is the mean energy of the middle 80% of its filled states, over all its element's atoms, and its marks are the means around their 10% and 90% points. Its count includes its share of the bonds, so a formally empty shell has one too.", "Energies are from the Fermi level, and states are counted down to −12 eV. A shell may have gaps between its marks, so its centre is a mean and needn't be a level. Weight in a distant band can pull a mark far out, and the centre too.", "Densities of states are of both spins, and are converged to about 5%, except beside narrow peaks and in dips. Those at the Fermi level are averaged over about 0.1 eV, so beside a steep edge they take in its tail.", "The empty d shell of Sr is projected on for the shares, and not for the counts.", "The d shell of Sr is wide enough to take in part of the neighbours' states, so its weight at the Fermi level can be too high."], "caution": "Some of these results are doubtful; see the notes after them.", "values": {"filled_shells": {"Ag 4d": {"electrons_per_atom": 9.9, "centre_eV": -4.96, "lower_mark_eV": -5.8, "upper_mark_eV": -4.1}}, "states_at_the_fermi_level_per_eV_per_atom": 0.37, "mean_states_per_eV_per_atom_in_ranges_from_the_fermi_level": {"−1.5 to 0 eV": 0.29, "−0.3 to 0 eV": 0.29, "0 to 0.3 eV": 0.41, "0 to 1.5 eV": 0.62}, "shares_at_the_fermi_level_percent": {"Sr 4d": 41, "Ag 4d": 5, "the rest": 55}, "states_at_the_fermi_level_per_eV_per_atom_of_its_element": {"Sr 4d": 0.45, "Ag 4d": 0.025}}, "structure": {"cell": {"a": 4.76, "c": 4.073}, "sites": [["Sr", "1a", 0, 0, 0], ["Ag", "2d", "1/3", "2/3", 0.5]], "relaxed_in": "r²SCAN", "starting_structure": "a calculated one from the Alexandria database"}, "ground_state": {"method": "r²SCAN", "program": "our DFT code", "energy_above_hull_meV_per_atom": 15, "magnetic_order": "none"}, "notes_on_the_results": {"notes": ["Within 1.5 eV of the Fermi level the density of states, per eV and atom and averaged over about 0.1 eV, is highest (0.78) at +1.40 eV. Within 1.5 eV of the Fermi level it is lowest (0.24) at −0.25 eV.", "The rest of the states lies in shells that aren't named, such as most elements' outer s, or in no orbital, as between the atoms. At the Fermi level it is so large that the named shells are a poor description. Most metals' empty p shells aren't projected on, so their neighbours' counts and shares take in part of that weight.", "The remaining notes are on the crystal's structure and ground state.", "The crystal lies 15 meV per atom above another structure of this formula, a measured one (COD 1509720) in space group Imma."]}, "run_times": {"this_property": ["Our DFT code, r²SCAN single point with density of states, 2 runs (3 atoms, 9×9×9 k-mesh, 16×16×16 k-mesh for the density of states): 14 to 16 s each on 4 vCPUs (AMD EPYC).", "Of these, the runs added for the analysis of the shells (methods run: r²SCAN) used 56 vCPU-seconds.", "Of these, the runs added for the analysis of the Fermi level (methods run: r²SCAN) used 64 vCPU-seconds.", "A calculation may also rest on runs that weren't added for it."]}}